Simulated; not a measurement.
{"material": "HfO2 with Sn on 3.12% of the cation sites and uncompensated vacancies on 3.12% of the O sites, stress-free", "wanted": "its permittivity, stiffness and piezoelectric constants", "series": ["HfO2 with 1 Sn on cation sites and n uncompensated anion vacancies, in a cell of 32 formula units, stress-free: the number n changes", "HfO2 with 1 X on cation sites and 2 uncompensated anion vacancies, in a cell of 32 formula units, stress-free: the element X changes", "HfO2 with n Sn on cation sites and 2 uncompensated anion vacancies, in a cell of 32 formula units, stress-free: the number n changes"], "method": "Plane-wave PAW DFT in our DFT code, at 0 K, in a neutral periodic cell of 32 formula units, Hf31SnO62, with a smooth cutoff centred at 570 eV (510 in HSE06). Structures were searched with the learned potential PET-MAD, and relaxed on the forces of r²SCAN+rVV10. The cations are in one fixed quasi-random arrangement. Vacancies and guest anions are on the lowest sites that a search of each stress-free phase found. The search for the tetragonal phase leans against forms in which Hf and Zr lose their eighth bond, so such a form can lie lower. The cell's edges are relaxed and its angles held, but for the monoclinic one. Values in r²SCAN, PBEsol, LDA and HSE06 are each relaxed again in that functional, on its own lattice. Gaps are between the last filled and the first empty level on four k-points that include Γ, after a search for lower electronic states. Optical permittivities and Born charges are by perturbation theory, on k-points that our DFT code refines. The ions' harmonic response, the stiffness and the Berry phases are by finite differences on the k-point (¼, ¼, ¼), and in HSE06 on those four points.", "definitions": "Permittivities are relative and at fixed strain, stiffnesses are at fixed field, and piezoelectric constants are the proper ones. All are those of one domain, with no part from moving walls, hopping defects or a change of phase. Axes 1, 2 and 3 are x, y and z, which lie along or near each cell's a, b and c. In the polar phase a is the long axis, and c points along the polarisation as counted from the fluorite structure. The tetragonal phase has a cell like the fluorite's, and its fourfold axis is that of its largest shift, which is usually a. d33f is along c, with the plane across it clamped. A mean is a third of the trace. The effective polar frequency is that at which one vibration with all the Born charges' strength would give the ions' part of the permittivity. The shifts are means along axis 3, for a field or a strain along it, and linearity is tested only there. Coordinations are Hoppe's effective ones.", "known_errors": ["Mean errors of r²SCAN+rVV10 against measurements at room temperature, with marks that were set beforehand: monoclinic and polar fluorites' static permittivity, 17% on 4 values (mark 25%); bulk yttria-stabilised zirconia's static permittivity, 21% on 4 values (mark 20%) and 44% on 1 change with doping, which misses; doped tetragonal and cubic films' static permittivity, 41% on 6 values (mark 25%), which misses; yttria-stabilised zirconia's optical permittivity, 9% on 1 value (mark 10%).", "For HfO2 and its alloys alone, the sizes were off by these amounts: static permittivity −31 to +145% (8 values).", "For ZrO2 and its alloys alone, the sizes were off by these amounts: static permittivity −11 to +27% (6 values); optical permittivity +9% (1 value).", "Laboratories differ by up to about half on these permittivities. Stiffnesses, piezoelectric constants, strained films and uncompensated vacancies weren't checked against measurements.", "Against denser k-meshes, in one or two doped cells, the semilocal permittivities, stiffnesses and e33 moved by 0.2% at most, and the shears' e by under 2%, but the one k-point splits tetragonal HfO2's two equal principal values by up to 6%.", "In 16 polar cells VASP, along our DFT code's patterns of shifts, differed on average by 2.9% in the ions' part of ε33, 3.7% in e33 and 0.6% in C33.", "In 3 doped hafnias, the standard deviation between two or three quasi-random arrangements was 0 to 2% in the monoclinic phase's mean static permittivity, 1 to 5% in the polar one's, 18 to 39% in the tetragonal one's and 7 to 43% in e33.", "In 5 doped zirconias, the standard deviation between two or three quasi-random arrangements was 0 to 1% in the monoclinic phase's mean static permittivity, 1 to 10% in the polar one's, 2 to 7% in the tetragonal one's and 3 to 32% in e33."], "doubts": ["Some of these results are doubtful; see the notes after them."], "phases": {"polar orthorhombic (Pca2₁)": {"mean_static_permittivity": {"r²SCAN+rVV10": 21.6, "r²SCAN": 22.3, "PBEsol": 23.0, "LDA": 21.8, "HSE06": 21.5}, "static_permittivity_11_22_33": {"r²SCAN+rVV10": [19.4, 22.6, 22.8], "r²SCAN": [19.9, 23.4, 23.6], "PBEsol": [20.6, 24.4, 24.0], "LDA": [19.7, 23.2, 22.6], "HSE06": [19.3, 22.4, 22.9]}, "mean_optical_permittivity": {"r²SCAN+rVV10": 5.01, "r²SCAN": 4.99, "PBEsol": 5.47, "LDA": 5.5, "HSE06": 4.67}, "e33_C_per_m2": {"r²SCAN+rVV10": -1.3, "r²SCAN": -1.19, "PBEsol": -1.26, "LDA": -1.39, "HSE06": -1.21}, "e31_C_per_m2": {"r²SCAN+rVV10": -1.65, "r²SCAN": -1.91, "PBEsol": -1.61, "LDA": -1.34, "HSE06": -1.94}, "e32_C_per_m2": {"r²SCAN+rVV10": -1.58, "r²SCAN": -1.6, "PBEsol": -1.55, "LDA": -1.51, "HSE06": -1.57}, "e15_C_per_m2": {"r²SCAN+rVV10": -0.26, "r²SCAN": -0.32, "PBEsol": -0.25, "LDA": -0.18, "HSE06": -0.33}, "e24_C_per_m2": {"r²SCAN+rVV10": 0.57, "r²SCAN": 0.56, "PBEsol": 0.61, "LDA": 0.63, "HSE06": 0.49}, "d33_pm_per_V": {"r²SCAN+rVV10": -1.7, "r²SCAN": -1.2, "PBEsol": -1.7, "LDA": -2.2, "HSE06": -1.3}, "d31_pm_per_V": {"r²SCAN+rVV10": -2.9, "r²SCAN": -4.1, "PBEsol": -3.0, "LDA": -1.7, "HSE06": -4.3}, "d32_pm_per_V": {"r²SCAN+rVV10": -2.5, "r²SCAN": -2.4, "PBEsol": -2.6, "LDA": -2.5, "HSE06": -2.2}, "d15_pm_per_V": {"r²SCAN+rVV10": -2.7, "r²SCAN": -3.6, "PBEsol": -2.8, "LDA": -1.8, "HSE06": -3.9}, "d24_pm_per_V": {"r²SCAN+rVV10": 6.1, "r²SCAN": 6.2, "PBEsol": 7.1, "LDA": 7.0, "HSE06": 5.2}, "d33f_pm_per_V": {"r²SCAN+rVV10": -3.32, "r²SCAN": -3.04, "PBEsol": -3.38, "LDA": -3.58, "HSE06": -3.07}, "C11_C22_C33_GPa": {"r²SCAN+rVV10": [383, 388, 391], "r²SCAN": [361, 386, 392], "PBEsol": [366, 369, 373], "LDA": [402, 388, 387], "HSE06": [354, 390, 396]}, "C23_C13_C12_GPa": {"r²SCAN+rVV10": [126, 112, 143], "r²SCAN": [124, 104, 133], "PBEsol": [122, 111, 139], "LDA": [131, 127, 157], "HSE06": [124, 100, 130]}, "C44_C55_C66_GPa": {"r²SCAN+rVV10": [93, 93, 124], "r²SCAN": [91, 86, 118], "PBEsol": [85, 86, 116], "LDA": [90, 95, 126], "HSE06": [93, 85, 117]}, "Hill_bulk_and_shear_moduli_GPa": {"r²SCAN+rVV10": [214, 112], "r²SCAN": [206, 109], "PBEsol": [205, 105], "LDA": [222, 112], "HSE06": [205, 109]}, "gap_eV": {"r²SCAN+rVV10": 1.97, "r²SCAN": 1.95, "PBEsol": 1.62, "LDA": 1.61, "HSE06": 2.48}, "lattice_constants_A": {"r²SCAN+rVV10": [5.238, 5.009, 5.05], "r²SCAN": [5.254, 5.023, 5.066], "PBEsol": [5.234, 5.01, 5.049], "LDA": [5.187, 4.97, 5.005], "HSE06": [5.253, 5.028, 5.068]}, "what_explains_them_in_r²SCAN+rVV10": {"volume_per_cation_site_A3": 33.13, "density_g_per_cm3": 10.407, "by_element": {"Sn": {"coordination": 3.3, "bond_A": 2.315, "bader_charge_e": 0.47, "mean_born_charge_e": 1.92, "shift_against_O_pm_per_MV_per_cm": 0.47, "shift_against_O_pm_per_percent_of_strain": -1.79}, "Hf": {"coordination": 6.6, "bond_A": 2.128, "bader_charge_e": 2.72, "mean_born_charge_e": 5.23, "shift_against_O_pm_per_MV_per_cm": 0.7, "shift_against_O_pm_per_percent_of_strain": -0.95}, "O": {"coordination": 3.4, "bond_A": 2.128, "bader_charge_e": -1.37, "mean_born_charge_e": -2.65}}, "largest_shear_stress_that_the_held_shape_leaves_GPa": 0.4, "anions'_mean_polar_shift_A": 0.255, "vacancies'_and_guest_anions'_sites": [{"what": "anion vacancy", "bonded_sites": ["Hf", "Hf", "Sn"], "nearest_dopant_A": 2.2, "nearest_vacancy_A": 3.0}, {"what": "anion vacancy", "bonded_sites": ["Hf", "Hf", "Sn"], "nearest_dopant_A": 2.0, "nearest_vacancy_A": 3.0}], "effective_polar_frequency_per_cm": 309, "ions'_part_of_the_permittivity_33": {"linear": 17.7, "between fields of ±1 MV/cm": 17.7}, "with_the_ions_clamped": {"e33_C_per_m2": 0.62, "C33_GPa": 444}, "ions'_part_of_e33_C_per_m2": {"linear": -1.91, "between strains of ±0.5%": -1.92}}}, "tetragonal (P4₂/nmc)": {"mean_static_permittivity": {"r²SCAN+rVV10": 58.6, "r²SCAN": 29.5, "PBEsol": 30.0, "LDA": 55.4, "HSE06": 27.7}, "static_permittivity's_principal_values": {"r²SCAN+rVV10": [19.5, 68.2, 88.1], "r²SCAN": [18.8, 33.0, 36.7], "PBEsol": [20.1, 33.9, 36.0], "LDA": [20.0, 63.2, 83.0], "HSE06": [18.7, 30.9, 33.4]}, "mean_optical_permittivity": {"r²SCAN+rVV10": 5.02, "r²SCAN": 4.96, "PBEsol": 5.43, "LDA": 5.53, "HSE06": 4.66}, "gap_eV": {"r²SCAN+rVV10": 2.06, "r²SCAN": 2.05, "PBEsol": 1.7, "LDA": 1.68, "HSE06": 2.6}, "lattice_constants_A": {"r²SCAN+rVV10": [5.184, 5.054, 5.05], "r²SCAN": [5.211, 5.089, 5.062], "PBEsol": [5.184, 5.072, 5.052], "LDA": [5.106, 5.008, 5.01], "HSE06": [5.204, 5.092, 5.064]}, "share_of_Hf_and_Zr_with_eight_bonds_of_those_that_vacancies_allow": {"r²SCAN+rVV10": 0.9, "r²SCAN": 0.39, "PBEsol": 0.39, "LDA": 0.99, "HSE06": 0.39}, "no_value": {"r²SCAN+rVV10": "It's unstable against some strain, so nothing that rests on its stiffness is given."}, "what_explains_them_in_r²SCAN+rVV10": {"volume_per_cation_site_A3": 33.08, "density_g_per_cm3": 10.421, "by_element": {"Sn": {"coordination": 3.6, "bond_A": 2.344, "bader_charge_e": 0.43, "mean_born_charge_e": 1.68, "shift_against_O_pm_per_MV_per_cm": 7.38}, "Hf": {"coordination": 6.4, "bond_A": 2.125, "bader_charge_e": 2.72, "mean_born_charge_e": 5.28, "shift_against_O_pm_per_MV_per_cm": 1.37}, "O": {"coordination": 3.3, "bond_A": 2.129, "bader_charge_e": -1.37, "mean_born_charge_e": -2.67}}, "largest_shear_stress_that_the_held_shape_leaves_GPa": 0.3, "anions'_mean_tetragonal_shift_along_a_b_c_A": [0.28, 0.02, 0.03], "vacancies'_and_guest_anions'_sites": [{"what": "anion vacancy", "bonded_sites": ["Hf", "Hf", "Hf", "Sn"], "nearest_dopant_A": 2.1, "nearest_vacancy_A": 3.3}, {"what": "anion vacancy", "bonded_sites": ["Hf", "Hf", "Hf", "Sn"], "nearest_dopant_A": 2.1, "nearest_vacancy_A": 3.3}], "effective_polar_frequency_per_cm": 172, "ions'_part_of_the_permittivity_33": {"linear": 82.1, "between fields of ±1 MV/cm": 29.3}}}, "monoclinic (P2₁/c)": {"mean_static_permittivity": {"r²SCAN+rVV10": 17.6, "r²SCAN": 18.0, "PBEsol": 18.6, "LDA": 17.8, "HSE06": 17.4}, "static_permittivity's_principal_values": {"r²SCAN+rVV10": [14.7, 18.4, 19.7], "r²SCAN": [15.1, 18.8, 20.1], "PBEsol": [15.5, 19.4, 20.8], "LDA": [14.8, 18.6, 20.0], "HSE06": [14.8, 18.0, 19.3]}, "mean_optical_permittivity": {"r²SCAN+rVV10": 4.8, "r²SCAN": 4.76, "PBEsol": 5.2, "LDA": 5.24, "HSE06": 4.46}, "Hill_bulk_and_shear_moduli_GPa": {"r²SCAN+rVV10": [199, 98]}, "gap_eV": {"r²SCAN+rVV10": 2.07, "r²SCAN": 2.07, "PBEsol": 1.72, "LDA": 1.69, "HSE06": 2.63}, "lattice_constants_A": {"r²SCAN+rVV10": [5.284, 5.09, 5.163], "r²SCAN": [5.312, 5.113, 5.163], "PBEsol": [5.289, 5.095, 5.16], "LDA": [5.236, 5.047, 5.123], "HSE06": [5.316, 5.125, 5.158]}, "what_explains_them_in_r²SCAN+rVV10": {"angles_deg": [90.0, 90.0, 99.2], "volume_per_cation_site_A3": 34.27, "density_g_per_cm3": 10.061, "by_element": {"Sn": {"coordination": 2.3, "bond_A": 2.297, "bader_charge_e": 0.42, "mean_born_charge_e": 1.89, "shift_against_O_pm_per_MV_per_cm": 0.77}, "Hf": {"coordination": 6.6, "bond_A": 2.122, "bader_charge_e": 2.71, "mean_born_charge_e": 5.15, "shift_against_O_pm_per_MV_per_cm": 0.5}, "O": {"coordination": 3.4, "bond_A": 2.124, "bader_charge_e": -1.36, "mean_born_charge_e": -2.61}}, "largest_shear_stress_that_the_held_shape_leaves_GPa": 0.4, "vacancies'_and_guest_anions'_sites": [{"what": "anion vacancy", "bonded_sites": ["Hf", "Hf", "Sn"], "nearest_dopant_A": 2.0, "nearest_vacancy_A": 2.8}, {"what": "anion vacancy", "bonded_sites": ["Hf", "Hf", "Sn"], "nearest_dopant_A": 2.1, "nearest_vacancy_A": 2.8}], "effective_polar_frequency_per_cm": 345, "ions'_part_of_the_permittivity_33": {"linear": 13.4, "between fields of ±1 MV/cm": 13.5}}}}, "changes": {"from": "HfO2 with Sn on 3.12% of the cation sites, stress-free", "the polar phase's mean static permittivity": {"r²SCAN+rVV10": 0.7, "r²SCAN": 0.7, "PBEsol": 0.8, "LDA": 0.8, "HSE06": 0.6, "methods_agree_on_the_sign": "yes"}, "the polar phase's e33, in C/m²": {"r²SCAN+rVV10": 0.19, "r²SCAN": 0.23, "PBEsol": 0.17, "LDA": 0.14, "HSE06": 0.29, "methods_agree_on_the_sign": "yes"}, "the polar phase's d33 with its plane clamped, in pm/V": {"r²SCAN+rVV10": 0.37, "r²SCAN": 0.49, "PBEsol": 0.31, "LDA": 0.22, "HSE06": 0.63, "methods_agree_on_the_sign": "yes"}, "the tetragonal phase's mean static permittivity": {"r²SCAN+rVV10": -29.6, "r²SCAN": -111.4, "PBEsol": -60.6, "LDA": -4.3, "HSE06": -85.6, "methods_agree_on_the_sign": "yes"}, "the monoclinic phase's mean static permittivity": {"r²SCAN+rVV10": 0.4, "r²SCAN": 0.4, "PBEsol": 0.4, "LDA": 0.4, "HSE06": 0.4, "methods_agree_on_the_sign": "yes"}}, "r²SCAN+rVV10_structure_of_the_polar_phase": {"cell_A": [[10.475, 0.0, 0.0], [0.0, 10.019, 0.0], [0.0, 0.0, 10.101]], "fractional_positions": {"Sn": "0.9930 0.0528 0.9610", "Hf": "0.9826 0.9876 0.5053; 0.0154 0.7611 0.7586; 0.0150 0.7601 0.2479; 0.9824 0.4862 0.0005; 0.9834 0.4958 0.4991; 0.0173 0.2650 0.7447; 0.0109 0.2579 0.2605; 0.7623 0.9843 0.7526; 0.7694 0.9849 0.2482; 0.7374 0.7598 0.0040; 0.7327 0.7567 0.5015; 0.7663 0.4904 0.7509; 0.7653 0.4904 0.2496; 0.7314 0.2557 0.0018; 0.7330 0.2547 0.5003; 0.4830 0.9874 0.0026; 0.4823 0.9881 0.4995; 0.5162 0.7557 0.7522; 0.5155 0.7563 0.2515; 0.4857 0.4902 0.0026; 0.4832 0.4890 0.4996; 0.5180 0.2564 0.7497; 0.5162 0.2547 0.2517; 0.2676 0.9865 0.7522; 0.2629 0.9856 0.2523; 0.2330 0.7573 0.0035; 0.2309 0.7561 0.5024; 0.2670 0.4928 0.7503; 0.2639 0.4878 0.2491; 0.2427 0.2574 0.9943; 0.2340 0.2550 0.4998", "O": "0.8686 0.8617 0.8791; 0.8812 0.8522 0.6305; 0.8675 0.8544 0.3828; 0.8696 0.8355 0.1367; 0.9335 0.5875 0.8221; 0.8146 0.5878 0.5693; 0.9324 0.5865 0.3184; 0.8129 0.5793 0.0646; 0.8684 0.3476 0.8731; 0.8846 0.3574 0.6232; 0.8652 0.3528 0.3754; 0.8852 0.3467 0.1249; 0.8187 0.0908 0.5801; 0.9317 0.0875 0.3249; 0.8105 0.0879 0.0731; 0.6161 0.8926 0.8775; 0.6322 0.8932 0.6270; 0.6162 0.8910 0.3766; 0.6290 0.8949 0.1263; 0.6857 0.6608 0.8170; 0.5643 0.6582 0.5698; 0.6826 0.6568 0.3213; 0.5673 0.6584 0.0711; 0.6173 0.3934 0.8754; 0.6344 0.3917 0.6255; 0.6158 0.3919 0.3761; 0.6328 0.3915 0.1268; 0.6870 0.1571 0.8207; 0.5661 0.1568 0.5706; 0.6822 0.1558 0.3219; 0.5617 0.1598 0.0686; 0.3686 0.8514 0.8772; 0.3825 0.8528 0.6271; 0.3657 0.8501 0.3768; 0.3849 0.8526 0.1264; 0.4345 0.5870 0.8212; 0.3160 0.5873 0.5711; 0.4320 0.5847 0.3180; 0.3150 0.5842 0.0701; 0.3687 0.3537 0.8740; 0.3841 0.3520 0.6251; 0.3644 0.3520 0.3743; 0.3844 0.3517 0.1243; 0.4330 0.0889 0.8213; 0.3149 0.0858 0.5682; 0.4322 0.0859 0.3196; 0.3079 0.0851 0.0684; 0.1205 0.8971 0.8796; 0.1310 0.8940 0.6294; 0.1158 0.8931 0.3805; 0.1421 0.8767 0.1364; 0.1832 0.6606 0.8204; 0.0643 0.6602 0.5753; 0.1813 0.6525 0.3273; 0.0681 0.6483 0.0738; 0.1189 0.3943 0.8745; 0.1345 0.3938 0.6252; 0.1144 0.3922 0.3762; 0.1322 0.3708 0.1243; 0.1837 0.1602 0.8145; 0.0650 0.1608 0.5684; 0.1798 0.1571 0.3169"}}, "notes_on_the_results": {"doubts": ["In r²SCAN, PBEsol and HSE06 the tetragonal cell has distorted with the cell's own period, and only 39% of the Hf and Zr that could have eight bonds keep them. That can halve its permittivity. The other methods are in a less distorted form.", "In r²SCAN+rVV10 the tetragonal cell would deform if it were wholly free, so its permittivity is only that of a held cell. The other methods weren't tested for that.", "The tetragonal phase's ions don't respond linearly to fields of ±1 MV/cm in r²SCAN+rVV10, so its linear values may hold only for much smaller ones.", "The methods disagree widely on the tetragonal phase's mean static permittivity: from 27.7 to 58.6.", "The tetragonal phase's atoms moved further after its cell was relaxed, which leaves a stress of 0.4 GPa in PBEsol."]}, "run_times": ["one phase's search with PET-MAD, and its r²SCAN+rVV10 relaxations in our DFT code, 3 runs (96 atoms): 225 to 819 s each on 4 vCPUs (AMD EPYC).", "one phase's search with PET-MAD, and its r²SCAN+rVV10 relaxations in our DFT code, 3 runs (96 atoms): 168 to 518 s each on 8 vCPUs (AMD EPYC).", "r²SCAN+rVV10 single points in our DFT code with a vacancy on each distinct site, and relaxations with steps from PET-MAD, 6 runs (94 to 95 atoms): 1,125 to 2,454 s each on 8 vCPUs (AMD EPYC).", "r²SCAN+rVV10 relaxations and responses to fields and strains, for 3 phases, in our DFT code (94 atoms): 4,305 s on 16 vCPUs (AMD EPYC).", "the phases relaxed again in r²SCAN, in our DFT code, with steps from PET-MAD (94 atoms): 554 s on 8 vCPUs (AMD EPYC).", "r²SCAN relaxations and responses to fields and strains, for 3 phases, in our DFT code (94 atoms): 1,948 s on 16 vCPUs (AMD EPYC).", "the phases relaxed again in PBEsol, in our DFT code, with steps from PET-MAD (94 atoms): 307 s on 8 vCPUs (AMD EPYC).", "PBEsol relaxations and responses to fields and strains, for 3 phases, in our DFT code (94 atoms): 1,291 s on 16 vCPUs (AMD EPYC).", "the phases relaxed again in LDA, in our DFT code, with steps from PET-MAD (94 atoms): 246 s on 8 vCPUs (AMD EPYC).", "LDA relaxations and responses to fields and strains, for 3 phases, in our DFT code (94 atoms): 2,057 s on 16 vCPUs (Intel Xeon).", "HSE06 relaxations and responses to fields and strains, for 3 phases, in our DFT code (94 atoms): 541 s on one H200."]}